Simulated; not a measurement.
{"material": "amorphous Si₅₃Li₂₉Al₁₈ oxide", "family": "silicate glasses and oxynitrides", "design": {"base": "Si", "second": "Al", "second_percent": 18, "third": "Li", "third_percent": 29, "fourth": null, "fourth_percent": 0, "nitrogen": 0}, "nominal_atomic_percent": {"Al": 7.27, "Li": 11.72, "O": 59.6, "Si": 21.41}, "method": "One cell of this glass, which learned potentials quenched from the melt and DFT then relaxed. One cell's values scatter about the glass's. Springs kept the hot anions from pairing. So fast a quench leaves more disorder than a real glass has, and the composition may really crystallise or unmix. VASP then calculated the cells in r²SCAN+rVV10 at one k-point, without spin. A cell counts as relaxed if no force is over 0.15 eV/Å. A learned potential proposes how the ions follow a strain or a field, and directions in which it slides are pinned. That can leave one cell's modulus a fifth too high. The moduli are Voigt's averages, an upper bound. Neighbours are counted within 1.32 times the cation's usual distance to its three nearest anions, and their means are over the cations. The mean bond length averages each kind of bond's median. The formation energy is from the elements' crystals and molecules, whose runs had their own cutoff and k-meshes, with no correction. The electrons' responses are plain r²SCAN's. The spectrum is of independent electrons on a finer mesh, with the empty bands raised by HSE06's shift. Tauc's line is fitted where α is 30,000 to 200,000 per cm, and no gap is given where it ends well below the cells' lowest transitions. The index is at 633 nm, from ε∞ in a finite field, with that spectrum's dispersion.", "check_against_measurements": {"summary": "Against measurements on dense films and bulk glasses of oxides and oxynitrides, this method's mean error, and its root-mean-square error in a change, were: density 1% low and 5% (45 cases); Young's modulus 18% low and 21% (29 cases); index 1% high and 3% (34 cases); dielectric constant κ 3% low and 37% (76 cases); Tauc gap 13% low and 23% (31 cases, and 1 with no value). Over amorphous materials of all sorts, they were 1% high and 2% for 50 bond lengths, and 1% high and 13% for 53 coordination numbers. No formation energy or thermal conductivity was compared.", "properties": {"density": {"bar": "met", "least_change_taken_as_resolved": "12%"}, "Young's modulus": {"bar": "missed, with an error in a change of 21% (23% among films), against a bar of 11% and 64% for predicting no change", "least_change_taken_as_resolved": "26%"}, "refractive index": {"bar": "missed, with an error in a change of 4.1% among films, against a bar of 3.5% and 19% for predicting no change", "least_change_taken_as_resolved": "7%"}, "dielectric constant κ": {"bar": "missed, with an error in a change of 37% (45% among films), against a bar of 15% and 90% for predicting no change", "least_change_taken_as_resolved": "57%"}, "Tauc gap": {"bar": "missed, with an error in a change of 23%, against a bar of 9% and 39% for predicting no change", "least_change_taken_as_resolved": "26%"}, "mean bond length": {"bar": "missed, with an error in a change of 2.7% among films, against a bar of 2% and 22% for predicting no change", "least_change_taken_as_resolved": "4%"}, "mean coordination number": {"bar": "missed, with an error in a change of 13% (15% among films), against a bar of 10% and 69% for predicting no change", "least_change_taken_as_resolved": "17%"}}}, "atoms_in_the_cell": {"Al": 8, "Li": 12, "O": 60, "Si": 21}, "density_g_per_cm3": 2.424, "youngs_modulus_gpa": 71.113, "mean_coordination": 4.0, "mean_bond_length_angstrom": 1.782, "formation_energy_ev_per_atom": -2.913, "static_dielectric_constant": 5.991, "refractive_index": 1.538, "tauc_gap_ev": 6.535, "bulk_modulus_gpa": 43.874, "shear_modulus_gpa": 28.911, "electronic_dielectric_constant": 2.337, "hse06_gap_between_levels_at_gamma_ev": 5.734, "failures": [], "structure_from_the_learned_potential": {"cubic_cell_side_angstrom": 10.875, "positions_angstrom": {"Al": [[3.588, 7.871, 1.221], [8.635, 7.888, 8.844], [5.531, 4.937, 6.374], [7.428, 8.152, 0.164], [10.202, 2.681, 7.343], [2.552, 0.576, 7.382], [3.855, 9.246, 9.001], [8.206, 4.254, 3.156]], "Li": [[10.092, 7.84, 1.403], [10.182, 9.837, 10.791], [4.767, 1.57, 8.376], [5.644, 8.386, 6.294], [1.714, 5.822, 10.159], [4.85, 4.203, 3.283], [8.299, 5.186, 6.851], [7.822, 10.795, 6.488], [0.57, 9.897, 8.267], [1.625, 10.845, 2.466], [6.808, 10.781, 1.957], [10.574, 3.658, 0.309]], "O": [[7.546, 6.951, 1.349], [6.461, 1.148, 5.657], [4.628, 5.623, 5.048], [0.42, 6.046, 5.482], [7.741, 2.7, 3.828], [9.176, 6.37, 8.386], [9.587, 7.844, 4.881], [4.262, 8.281, 4.722], [4.589, 4.015, 7.501], [4.117, 0.048, 4.326], [6.354, 6.227, 7.243], [2.471, 9.914, 8.196], [2.244, 1.675, 2.542], [4.056, 1.108, 6.649], [4.92, 5.79, 9.455], [2.774, 4.229, 9.403], [8.661, 0.896, 1.837], [3.723, 8.465, 10.513], [5.06, 2.626, 4.508], [10.337, 2.164, 5.695], [0.616, 2.63, 8.537], [3.298, 9.212, 2.415], [5.892, 9.642, 3.129], [9.799, 10.4, 5.834], [1.356, 0.454, 6.095], [1.657, 2.686, 0.168], [8.396, 9.728, 3.243], [4.736, 8.078, 7.972], [10.833, 5.041, 10.079], [6.873, 2.782, 1.032], [2.688, 6.986, 6.267], [9.923, 4.364, 7.435], [5.179, 3.145, 9.876], [6.945, 7.412, 3.781], [2.898, 1.649, 8.806], [5.1, 10.541, 9.083], [5.324, 0.927, 0.475], [6.607, 4.999, 2.829], [4.137, 3.198, 1.406], [4.945, 6.961, 1.967], [7.007, 9.356, 5.545], [9.065, 5.316, 4.223], [9.183, 2.223, 10.534], [6.893, 3.922, 5.965], [2.601, 6.428, 3.673], [8.827, 1.75, 7.907], [6.909, 7.598, 9.404], [0.954, 6.179, 8.079], [0.131, 6.474, 2.875], [1.846, 4.367, 2.173], [8.774, 8.834, 7.432], [9.179, 3.624, 1.806], [9.073, 8.382, 10.464], [7.467, 0.511, 9.713], [10.68, 0.447, 3.689], [10.147, 10.85, 9.343], [10.525, 9.752, 1.684], [6.537, 9.598, 0.439], [0.399, 8.374, 6.767], [2.133, 6.782, 1.134]], "Si": [[9.617, 10.64, 2.637], [5.678, 6.921, 8.545], [9.791, 8.821, 6.189], [4.362, 4.317, 9.045], [6.435, 6.575, 2.463], [3.551, 6.807, 4.905], [6.093, 10.775, 10.302], [8.459, 2.363, 1.11], [8.981, 1.053, 9.342], [10.431, 5.387, 8.589], [4.333, 9.494, 3.596], [7.15, 9.002, 4.026], [2.447, 2.903, 1.624], [5.351, 2.552, 0.516], [1.927, 2.767, 9.422], [10.844, 0.709, 5.315], [4.808, 1.151, 5.264], [1.668, 5.963, 2.441], [6.698, 2.653, 5.002], [10.205, 6.401, 4.343], [1.135, 6.904, 6.657]]}}, "structure_relaxed_by_dft": {"cubic_cell_side_angstrom": 10.82, "positions_angstrom": {"Al": [[3.557, 7.808, 1.203], [8.608, 7.944, 8.812], [5.516, 4.9, 6.33], [7.409, 8.075, 0.196], [10.113, 2.69, 7.3], [2.528, 0.577, 7.353], [3.829, 9.176, 8.932], [8.154, 4.206, 3.147]], "Li": [[10.102, 7.758, 1.361], [10.224, 9.773, 10.74], [4.751, 1.55, 8.359], [5.628, 8.374, 6.244], [1.704, 5.84, 10.103], [4.773, 4.19, 3.288], [8.219, 5.241, 6.819], [7.809, 10.764, 6.513], [0.564, 9.826, 8.203], [1.65, 10.689, 2.376], [6.825, 10.737, 1.96], [10.52, 3.67, 0.328]], "O": [[7.522, 6.836, 1.339], [6.423, 1.119, 5.638], [4.607, 5.593, 5.016], [0.396, 6.004, 5.469], [7.722, 2.631, 3.797], [9.211, 6.486, 8.256], [9.508, 7.815, 4.865], [4.256, 8.243, 4.69], [4.543, 4.013, 7.451], [4.07, 0.049, 4.309], [6.366, 6.17, 7.21], [2.451, 9.843, 8.129], [2.226, 1.61, 2.522], [4.031, 1.113, 6.636], [4.929, 5.753, 9.428], [2.757, 4.211, 9.39], [8.654, 0.879, 1.773], [3.671, 8.398, 10.438], [5.034, 2.614, 4.48], [10.282, 2.216, 5.645], [0.597, 2.664, 8.479], [3.27, 9.156, 2.384], [5.869, 9.611, 3.11], [9.758, 10.378, 5.764], [1.348, 0.492, 6.059], [1.594, 2.687, 0.184], [8.372, 9.658, 3.158], [4.729, 8.019, 7.912], [10.726, 5.103, 10.08], [6.835, 2.76, 1.021], [2.668, 6.978, 6.24], [9.762, 4.349, 7.481], [5.156, 3.099, 9.806], [6.902, 7.364, 3.75], [2.862, 1.623, 8.797], [5.08, 10.458, 9.029], [5.283, 0.896, 0.481], [6.544, 4.931, 2.841], [4.092, 3.173, 1.389], [4.908, 6.899, 1.941], [7.026, 9.312, 5.502], [8.983, 5.278, 4.224], [9.135, 2.242, 10.437], [6.877, 3.887, 5.931], [2.572, 6.413, 3.659], [8.77, 1.687, 7.83], [6.901, 7.567, 9.363], [0.983, 6.1, 8.044], [0.102, 6.436, 2.867], [1.819, 4.317, 2.214], [8.701, 8.923, 7.419], [9.138, 3.614, 1.792], [9.052, 8.354, 10.454], [7.445, 0.472, 9.692], [10.624, 0.496, 3.646], [10.134, 10.798, 9.302], [10.573, 9.691, 1.692], [6.49, 9.506, 0.464], [0.359, 8.329, 6.758], [2.102, 6.725, 1.124]], "Si": [[9.608, 10.586, 2.593], [5.682, 6.876, 8.504], [9.705, 8.813, 6.161], [4.339, 4.294, 9.004], [6.392, 6.502, 2.451], [3.532, 6.781, 4.884], [6.06, 10.682, 10.265], [8.424, 2.358, 1.077], [8.942, 1.033, 9.288], [10.357, 5.399, 8.568], [4.31, 9.453, 3.564], [7.136, 8.951, 3.982], [2.41, 2.862, 1.633], [5.313, 2.522, 0.511], [1.896, 2.76, 9.387], [10.79, 0.758, 5.264], [4.77, 1.146, 5.246], [1.638, 5.917, 2.442], [6.679, 2.614, 4.975], [10.121, 6.366, 4.337], [1.118, 6.868, 6.637]]}}, "run_times": ["melt and quench on the learned potential PET-MAD-S 1.6 (with VASP's single points, to correct its pressure), 6 runs (97 to 103 atoms): 4,371 to 7,647 s each on 4 vCPUs (AMD EPYC).", "r²SCAN+rVV10 relaxation in VASP, 6 runs (97 to 103 atoms): 180 to 737 s each on 16 vCPUs (AMD EPYC, Intel Xeon).", "r²SCAN response to a field in VASP, 4 runs (97 to 103 atoms): 636 to 866 s each on 16 vCPUs (AMD EPYC, Intel Xeon).", "r²SCAN+rVV10 force constants in VASP, 4 runs (97 to 103 atoms): 374 to 464 s each on 16 vCPUs (AMD EPYC, Intel Xeon).", "r²SCAN+rVV10 elastic constants in VASP, 6 runs (97 to 103 atoms): 523 to 1,084 s each on 16 vCPUs (AMD EPYC, Intel Xeon).", "HSE06 levels in VASP, 4 runs (97 to 103 atoms): 87 to 138 s each on 16 vCPUs (AMD EPYC, Intel Xeon).", "r²SCAN optical spectrum in VASP, 4 runs (97 to 103 atoms): 236 to 906 s each on 16 vCPUs (AMD EPYC, Intel Xeon).", "r²SCAN response to a field in VASP (again, by damped steps, as the Born charges had missed their sum rule) (103 atoms): 1,334 s on 16 vCPUs (AMD EPYC)."]}